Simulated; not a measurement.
{"material": "ZrO2 with uncompensated vacancies on 1.56% of the O sites, as a (111) film at -2% biaxial strain", "series": ["ZrO2 with n uncompensated anion vacancies, in a cell of 32 formula units, as a (111) film at -2% strain: the number n changes", "Fluorite oxides with 1 uncompensated anion vacancy, in a cell of 32 formula units, as a (111) film at -2% strain: the host changes", "ZrO2 with 1 uncompensated anion vacancy, in a cell of 32 formula units, as a (111) film: the strain changes"], "method": "Plane-wave PAW DFT in our DFT code, with static nuclei, in a neutral periodic cell of 32 formula units, Zr32O63. Structures were searched with the learned potential PET-MAD, which also proposed the steps, and relaxed on r²SCAN+rVV10's forces at the k-point (¼, ¼, ¼). Values in r²SCAN, PBEsol and LDA are each relaxed again in that functional, on its own lattice, and HSE06's are single points on the r²SCAN+rVV10 structures. Energies, gaps and charges are taken on four k-points that include Γ, after a search for lower electronic states, which also tries spin in the main method, and in the others if the gap is narrow. A gap is between the last filled and the first empty level there, a defect's included. The smooth cutoff is centred at 570 eV, or 510 eV in HSE06. The film is a bulk cell with no surfaces, whose plane is held at this strain from the same composition's stress-free polar phase (positive is tensile). It can stretch and shear out of that plane. The polar phase's long axis is a, its polar and spacer layers alternate along b, and its polar axis is c. Space groups are those of the pure oxides. The starting state was tested for a plateau by relaxing its atoms further, towards 0.001 eV/Å, and then its cell if they moved, and any fall of over 0.5 meV per formula unit was kept. The reversed states and any minimum on a route weren't tested so. Coordinations are Hoppe's effective ones, with their weighted bond lengths. The dopants' and vacancies' sites aren't searched again in the reversed state, so it can differ in energy. Uniform reversal is a climbing elastic band on which the rows of anions along c are held in step, as is the ions' net shift along a and b. The atoms are otherwise free. A barrier is its top over the starting state. That top wasn't tested for a second unstable direction, so a lower way may lie beside it. The polarisation is half the charge that a reversal moves along c, by Berry phases. Those phases, and the images' and the reversed state's energies, are at (¼, ¼, ¼). The steepest slope is the field along c at which the band's own path would run downhill throughout. Nothing is relaxed in a field, so it only estimates the intrinsic coercive field. Real films switch by nuclei and moving walls, at lower fields. The free path holds no atoms, and its barrier depends on the cell's size. It was searched with PET-MAD, on which its way between the saddles rests. The other methods have only the saddle that is highest in the main one. PET-MAD would relax an uncompensated vacancy as a charged one, so it searched with those filled, and DFT refined the summits with them empty. So a path that begins at such a vacancy wasn't looked for.", "known_errors": ["The checks against measurements give mean differences, for r²SCAN+rVV10 unless another method is named. Our marks were set beforehand. A value's is in brackets, and changes between compositions or stresses have to be within 50% of their size, with 80% going the right way.", "The polarisation by the tetragonal route, against spontaneous ones inferred from Y-doped HfO2 films: 12% off on 3 values (mark 20%). This met our marks.", "That polarisation, against √3 times the remanent one of (111) HfO2 films with Ce, Y or Zr: 2.1 times as large on 5 values (mark 20%); the changes are 46% off; 2 of 2 go the right way. This missed our marks. A remanent value counts only the part of a film that is polar and switches.", "The steepest slope of a uniform reversal's energy against its polarisation, on the route where it's least, against the coercive fields along c of (111) HfO2 films with Ce, Y or Zr: 7.7 times as large on 5 values (mark 50%). This missed our marks. Films switch by nuclei and moving walls.", "Barriers have no measured values. Other dopants weren't checked, nor the effects of vacancies or strain.", "VASP's r²SCAN+rVV10 differs by 4% on 22 barriers (of 74 meV per formula unit on average).", "In undoped crystals, on 24 barriers (of 106 meV per formula unit on average), the differences from the RPA are 5% for r²SCAN+rVV10, 7% for r²SCAN, 5% for PBEsol, 9% for LDA and 12% for HSE06.", "The free path is searched twice, the second time harder, and the lower sound one is kept. ", "Our DFT code warns that the Berry phases' mesh is coarse, but 2×2×4 k-points changed 15 polarisations by 0.3% at most.", "Another quasi-random arrangement of the dopants changed 48 uniform barriers by 11% on average, and 37 meV per formula unit at most."], "starting_state": {"r²SCAN+rVV10": {"a_b_c_A": [5.22, 5.025, 5.041], "angles_deg": [88.5, 88.6, 88.7], "volume_per_cation_site_A3": 33.03, "by_element": {"Zr": {"coordination": 6.7, "bond_A": 2.131, "bader_charge_e": 2.65}, "O": {"coordination": 3.4, "bond_A": 2.13, "bader_charge_e": -1.34}}, "mean_anion_shifts_from_fluorite_A": {"tetragonal_along_a": 0.359, "polar_along_c": 0.315, "antipolar_along_c": 0.306}}, "gap_eV": {"r²SCAN+rVV10": 1.78, "HSE06": 2.41}}, "uniform_reversal": {"by the tetragonal structure": {"motion": "The threefold oxygens go back through their fluorite sites, and the same layers end polar.", "barrier_meV_per_formula_unit": {"r²SCAN+rVV10": 32.7, "r²SCAN": 29.2, "PBEsol": 32.0, "HSE06": 26.9}, "polarisation_uC_per_cm2": {"r²SCAN+rVV10": 59.3, "r²SCAN": 56.6, "PBEsol": 59.6, "LDA": 61.8}, "steepest_slope_as_a_field_there_and_back_MV_per_cm": {"r²SCAN+rVV10": [8.7, 8.6], "r²SCAN": [7.9, 8.0], "PBEsol": [8.6, 8.5], "LDA": [9.7, 9.5]}, "reversed_state's_energy_meV_per_formula_unit": {"r²SCAN+rVV10": -1.7, "r²SCAN": -2.0, "PBEsol": -1.7, "LDA": -1.6}, "r²SCAN+rVV10": {"tetragonal_minimum": "yes", "polarisation_normal_to_the_film_uC_per_cm2": 35.4, "anions'_mean_travel_against_the_cations_A": 0.627, "effective_charge_of_an_anion_over_that_travel_e": -1.98, "images": {"charge_switched_uC_per_cm2": [0.0, 7.9, 17.3, 28.7, 37.5, 47.9, 59.9, 71.2, 81.0, 89.1, 101.1, 110.5, 118.5], "energy_meV_per_formula_unit": [0.0, 6.5, 22.9, 33.2, 27.7, 13.4, 4.7, 13.7, 27.2, 31.8, 21.0, 4.8, -1.7], "largest_force_left_eV_per_A": 0.08}}, "top": {"r²SCAN+rVV10": {"a_b_c_A": [5.23, 5.054, 5.077], "angles_deg": [87.8, 88.1, 88.2], "volume_per_cation_site_A3": 33.49, "by_element": {"Zr": {"coordination": 6.3, "bond_A": 2.126, "bader_charge_e": 2.65}, "O": {"coordination": 3.2, "bond_A": 2.126, "bader_charge_e": -1.35}}, "mean_anion_shifts_from_fluorite_A": {"tetragonal_along_a": 0.312, "polar_along_c": 0.156, "antipolar_along_c": 0.124}, "mean_stress_in_the_plane_GPa": -6.1}, "gap_eV": {"r²SCAN+rVV10": 1.62, "HSE06": 2.28}}}, "with the layers changing roles": {"motion": "The spacer layers turn polar as the polar ones turn into spacers. Halfway is the Pbcn structure, or the tetragonal one where the antipolar shift vanishes.", "barrier_meV_per_formula_unit": {"r²SCAN+rVV10": 33.1, "r²SCAN": 29.6, "PBEsol": 31.9, "HSE06": 27.3}, "polarisation_uC_per_cm2": {"r²SCAN+rVV10": 58.9, "r²SCAN": 56.3, "PBEsol": 59.3, "LDA": 61.5}, "steepest_slope_as_a_field_there_and_back_MV_per_cm": {"r²SCAN+rVV10": [8.4, 7.2], "r²SCAN": [7.7, 6.0], "PBEsol": [7.0], "LDA": [9.2, 9.6]}, "reversed_state's_energy_meV_per_formula_unit": {"r²SCAN+rVV10": 7.8, "r²SCAN": 7.6, "PBEsol": 6.8, "LDA": 6.0}, "antipolar_shift_near_halfway_A": {"r²SCAN+rVV10": 0.01, "r²SCAN": 0.01, "PBEsol": 0.0, "LDA": 0.01}, "r²SCAN+rVV10": {"polarisation_normal_to_the_film_uC_per_cm2": 35.2, "anions'_mean_travel_against_the_cations_A": 0.613, "effective_charge_of_an_anion_over_that_travel_e": -2.01, "images": {"charge_switched_uC_per_cm2": [0.0, 12.5, 28.6, 35.2, 44.3, 52.8, 62.7, 71.9, 82.1, 91.1, 100.7, 107.9, 117.8], "energy_meV_per_formula_unit": [0.0, 14.4, 33.2, 30.1, 18.8, 8.4, 5.8, 14.4, 28.1, 33.4, 26.7, 16.2, 7.8], "largest_force_left_eV_per_A": 0.06}}, "top": {"r²SCAN+rVV10": {"a_b_c_A": [5.227, 5.053, 5.077], "angles_deg": [87.8, 88.2, 88.3], "volume_per_cation_site_A3": 33.47, "by_element": {"Zr": {"coordination": 6.3, "bond_A": 2.127, "bader_charge_e": 2.65}, "O": {"coordination": 3.3, "bond_A": 2.127, "bader_charge_e": -1.35}}, "mean_anion_shifts_from_fluorite_A": {"tetragonal_along_a": 0.31, "polar_along_c": -0.159, "antipolar_along_c": 0.127}, "mean_stress_in_the_plane_GPa": -6.3}, "gap_eV": {"r²SCAN+rVV10": 1.4, "HSE06": 2.03}}}, "across the cation planes": {"motion": "The threefold oxygens go on through a plane of cations, by the Pbcm structure. That moves charge the opposite way to the other two routes.", "barrier_meV_per_formula_unit": {"r²SCAN+rVV10": 103.0, "r²SCAN": 117.7, "PBEsol": 107.8, "LDA": 100.6, "HSE06": 137.9}, "polarisation_uC_per_cm2": {"r²SCAN+rVV10": 62.7, "r²SCAN": 64.6, "PBEsol": 62.9, "LDA": 62.5}, "steepest_slope_as_a_field_there_and_back_MV_per_cm": {"r²SCAN+rVV10": [12.1, 12.1], "r²SCAN": [13.0, 13.2], "PBEsol": [13.2, 13.8], "LDA": [13.0, 13.9]}, "reversed_state's_energy_meV_per_formula_unit": {"r²SCAN+rVV10": 0.2, "r²SCAN": 0.4, "PBEsol": 0.2, "LDA": 0.2}, "r²SCAN+rVV10": {"polarisation_normal_to_the_film_uC_per_cm2": 37.4, "anions'_mean_travel_against_the_cations_A": 0.65, "effective_charge_of_an_anion_over_that_travel_e": -2.02, "images": {"charge_switched_uC_per_cm2": [0.0, 6.9, 14.7, 24.3, 35.9, 48.6, 62.0, 75.5, 88.5, 100.5, 110.7, 118.8, 125.3], "energy_meV_per_formula_unit": [0.0, 4.7, 18.8, 41.8, 69.3, 92.8, 103.1, 95.3, 72.3, 43.7, 19.5, 4.9, 0.2], "largest_force_left_eV_per_A": 0.08}}, "top": {"r²SCAN+rVV10": {"a_b_c_A": [5.248, 4.998, 4.943], "angles_deg": [89.9, 89.4, 88.6], "volume_per_cation_site_A3": 32.4, "by_element": {"Zr": {"coordination": 6.0, "bond_A": 2.119, "bader_charge_e": 2.63}, "O": {"coordination": 3.1, "bond_A": 2.106, "bader_charge_e": -1.34}}, "mean_anion_shifts_from_fluorite_A": {"tetragonal_along_a": 0.385, "polar_along_c": 0.624, "antipolar_along_c": 0.624}, "mean_stress_in_the_plane_GPa": -5.3}, "gap_eV": {"r²SCAN+rVV10": 2.0, "HSE06": 2.62}}}}, "easiest_uniform_route": {"r²SCAN+rVV10": "by the tetragonal structure or with the layers changing roles (within 2 meV)", "r²SCAN": "by the tetragonal structure or with the layers changing roles (within 2 meV)", "PBEsol": "with the layers changing roles or by the tetragonal structure (within 2 meV)", "HSE06": "by the tetragonal structure or with the layers changing roles (within 2 meV)"}, "lowest_free_path_found": {"search": "PET-MAD relaxed 14 paths, towards 3 reversed states. The one that was kept, by its r²SCAN+rVV10 top, began as the route across the cation planes, taken by single rows of oxygen. It has 6 high summits in PET-MAD, of which r²SCAN+rVV10 refined 1.", "barrier_meV_per_formula_unit": {"r²SCAN+rVV10": 25.0, "r²SCAN": 26.3, "PBEsol": 23.5, "LDA": 25.0, "HSE06": 29.5}, "PET-MAD": {"deepest_well_on_the_way_under_both_polar_states_meV_per_formula_unit": 21}, "r²SCAN+rVV10": {"barrier_eV_per_cell": 0.8, "barrier_over_the_lowest_uniform_one": 0.76, "rows_of_oxygen_at_the_top": {"under a fifth of the way": 4, "on their way": 4, "over four fifths of the way": 0}}, "top": {"r²SCAN+rVV10": {"a_b_c_A": [5.196, 5.051, 5.071], "angles_deg": [87.9, 88.6, 88.7], "volume_per_cation_site_A3": 33.23, "by_element": {"Zr": {"coordination": 6.5, "bond_A": 2.132, "bader_charge_e": 2.64}, "O": {"coordination": 3.4, "bond_A": 2.129, "bader_charge_e": -1.34}}, "mean_anion_shifts_from_fluorite_A": {"tetragonal_along_a": 0.354, "polar_along_c": 0.436, "antipolar_along_c": 0.429}, "mean_stress_in_the_plane_GPa": -5.6}, "gap_eV": {"r²SCAN+rVV10": 1.92, "HSE06": 2.54}}}, "changes": {"from": "ZrO2 with uncompensated vacancies on 1.56% of the O sites, as a (111) film at 0% biaxial strain", "the barrier to uniform reversal by the tetragonal structure, in meV per formula unit": {"r²SCAN+rVV10": -8.8, "r²SCAN": -10.7, "PBEsol": -9.7, "LDA": -8.0, "HSE06": -12.4, "methods_agree_on_the_sign": "yes"}, "the barrier to uniform reversal with the layers changing roles, in meV per formula unit": {"r²SCAN+rVV10": -8.6, "r²SCAN": -10.5, "PBEsol": -9.8, "HSE06": -12.4, "methods_agree_on_the_sign": "yes"}, "the barrier to uniform reversal across the cation planes, in meV per formula unit": {"r²SCAN+rVV10": -22.1, "r²SCAN": -20.7, "PBEsol": -21.3, "LDA": -25.1, "HSE06": -21.6, "methods_agree_on_the_sign": "yes"}, "the barrier on the lowest free path found, in meV per formula unit": {"r²SCAN+rVV10": -15.1, "r²SCAN": -12.5, "HSE06": -9.0, "methods_agree_on_the_sign": "yes among these, but there is no value in PBEsol and LDA", "note": "The other case's record lists a doubt on this. The two paths lead to different reversed states, by different routes, which the methods can rank differently."}, "the polarisation that reverses by the tetragonal structure, in μC/cm²": {"r²SCAN+rVV10": 4.7, "r²SCAN": 4.2, "PBEsol": 4.2, "LDA": 4.2, "methods_agree_on_the_sign": "yes"}, "the polarisation that reverses across the cation planes, in μC/cm²": {"r²SCAN+rVV10": -2.7, "r²SCAN": -2.5, "PBEsol": -2.3, "LDA": -2.4, "methods_agree_on_the_sign": "yes"}}, "r²SCAN+rVV10_structure_at_the_top_by_the_tetragonal_structure": {"cell_A": [[10.456, 0.185, 0.206], [0.127, 10.106, 0.206], [0.127, 0.185, 10.151]], "fractional_positions": {"Zr": "0.0056 0.9996 0.0099; 0.0086 0.0005 0.5076; 0.9894 0.2455 0.2600; 0.9897 0.2433 0.7579; 0.0092 0.5008 0.0079; 0.0085 0.5026 0.5098; 0.9907 0.7445 0.2579; 0.9894 0.7433 0.7560; 0.2417 0.0111 0.2564; 0.2436 0.0070 0.7627; 0.2520 0.2476 0.0185; 0.2623 0.2475 0.5126; 0.2465 0.5084 0.2635; 0.2431 0.5083 0.7605; 0.2612 0.7473 0.0121; 0.2611 0.7502 0.5130; 0.5048 0.0010 0.0088; 0.5085 0.0021 0.5083; 0.4893 0.2437 0.2562; 0.4882 0.2429 0.7594; 0.5056 0.4984 0.0100; 0.5083 0.5011 0.5101; 0.4907 0.7453 0.2574; 0.4911 0.7428 0.7576; 0.7439 0.0088 0.2611; 0.7429 0.0068 0.7624; 0.7620 0.2500 0.0143; 0.7593 0.2476 0.5147; 0.7431 0.5096 0.2624; 0.7428 0.5062 0.7626; 0.7607 0.7473 0.0118; 0.7587 0.7485 0.5137", "O": "0.1065 0.1333 0.3810; 0.1417 0.1362 0.6381; 0.1037 0.1420 0.8984; 0.0941 0.3769 0.1520; 0.1650 0.3913 0.4112; 0.0853 0.3936 0.6651; 0.1671 0.3968 0.9112; 0.1421 0.6328 0.1382; 0.1061 0.6359 0.3876; 0.1411 0.6356 0.6365; 0.1055 0.6384 0.8883; 0.0866 0.8992 0.1679; 0.1671 0.8937 0.4143; 0.0856 0.8934 0.6643; 0.1645 0.8940 0.9140; 0.3887 0.1174 0.1377; 0.3556 0.1152 0.3879; 0.3933 0.1149 0.6384; 0.3509 0.1159 0.8888; 0.3379 0.3620 0.1613; 0.4179 0.3582 0.4118; 0.3350 0.3592 0.6605; 0.4173 0.3553 0.9144; 0.3943 0.6165 0.1390; 0.3550 0.6152 0.3890; 0.3941 0.6155 0.6393; 0.3546 0.6146 0.8890; 0.3358 0.8593 0.1600; 0.4206 0.8551 0.4159; 0.3344 0.8584 0.6641; 0.4162 0.8579 0.9111; 0.6421 0.1365 0.1373; 0.6060 0.1382 0.3881; 0.6414 0.1331 0.6378; 0.6036 0.1338 0.8880; 0.5880 0.3935 0.1651; 0.6675 0.3951 0.4147; 0.5863 0.3905 0.6639; 0.6650 0.3915 0.9135; 0.6427 0.6379 0.1395; 0.6055 0.6374 0.3897; 0.6418 0.6332 0.6384; 0.6050 0.6343 0.8896; 0.5858 0.8955 0.1641; 0.6674 0.8946 0.4110; 0.5875 0.8897 0.6605; 0.6636 0.8911 0.9121; 0.8988 0.1184 0.1393; 0.8542 0.1153 0.3897; 0.8940 0.1139 0.6394; 0.8533 0.1148 0.8897; 0.8367 0.3619 0.1623; 0.9180 0.3579 0.4158; 0.8339 0.3557 0.6654; 0.9175 0.3579 0.9128; 0.8954 0.6161 0.1389; 0.8551 0.6170 0.3883; 0.8922 0.6141 0.6387; 0.8548 0.6136 0.8889; 0.8369 0.8617 0.1592; 0.9179 0.8572 0.4130; 0.8343 0.8576 0.6622; 0.9161 0.8561 0.9109"}}, "run_times": ["tighter r²SCAN+rVV10 relaxations of the phases in our DFT code, 5 runs (95 atoms): 45 to 84 s each on 8 vCPUs (AMD EPYC, AMD EPYC 9755).", "one route's r²SCAN+rVV10 relaxations and elastic bands in our DFT code, with starts and steps from PET-MAD, 3 runs (95 atoms): 2,127 to 2,480 s each on 8 vCPUs (AMD EPYC 9755, Intel Xeon 6975P-C).", "a search for paths with PET-MAD, and its r²SCAN+rVV10 saddles in our DFT code, 2 runs (95 atoms): 1,754 to 2,385 s each on 16 vCPUs (AMD EPYC 9755).", "r²SCAN+rVV10 single points in our DFT code, with a search for lower electronic states and Bader charges (95 atoms): 3,318 s on 8 vCPUs (AMD EPYC 9755).", "the phases, bands and saddle relaxed again in r²SCAN, in our DFT code, with steps from PET-MAD (95 atoms): 3,338 s on 8 vCPUs (AMD EPYC 9755).", "tighter r²SCAN relaxations of the phases in our DFT code (95 atoms): 226 s on 8 vCPUs (AMD EPYC 9755).", "r²SCAN single points in our DFT code, with a search for lower electronic states (95 atoms): 624 s on 8 vCPUs (AMD EPYC 9755).", "the phases, bands and saddle relaxed again in PBEsol, in our DFT code, with steps from PET-MAD (95 atoms): 1,919 s on 8 vCPUs (AMD EPYC 9755).", "tighter PBEsol relaxations of the phases in our DFT code (95 atoms): 140 s on 8 vCPUs (AMD EPYC 9755).", "PBEsol single points in our DFT code, with a search for lower electronic states (95 atoms): 164 s on 8 vCPUs (AMD EPYC 9755).", "the phases, bands and saddle relaxed again in LDA, in our DFT code, with steps from PET-MAD (95 atoms): 2,878 s on 8 vCPUs (AMD EPYC 9755).", "tighter LDA relaxations of the phases in our DFT code (95 atoms): 119 s on 8 vCPUs (AMD EPYC 9755).", "LDA single points in our DFT code, with a search for lower electronic states (95 atoms): 134 s on 8 vCPUs (AMD EPYC 9755).", "HSE06 single points in our DFT code, with a search for lower electronic states (95 atoms): 69 s on one H100.", "r²SCAN+rVV10 single points in our DFT code, with a search for lower electronic states and Berry phases (95 atoms): 1,799 s on 8 vCPUs (AMD EPYC 9755).", "r²SCAN single points in our DFT code, with a search for lower electronic states and Berry phases (95 atoms): 1,982 s on 8 vCPUs (AMD EPYC 9755).", "PBEsol single points in our DFT code, with a search for lower electronic states and Berry phases (95 atoms): 457 s on 8 vCPUs (AMD EPYC 9755).", "LDA single points in our DFT code, with a search for lower electronic states and Berry phases (95 atoms): 401 s on 8 vCPUs (AMD EPYC 9755)."]}